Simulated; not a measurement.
{"formula": "BaAg2S2", "space_group": "P-3m1", "property": "lattice thermal conductivity", "of": {"temperature_K": 300}, "method": {"name": "the phonons' Boltzmann equation with three-phonon, four-phonon and isotope scattering, and wave-like tunnelling between branches, on forces from r²SCAN", "program": "The DFT code, phono3py 4.13 and FourPhonon 1.3, with our own scripts for the force constants", "known_error": "In our tests near 300 K, some in PBEsol, crystals that were too anharmonic for this method or had imaginary modes came out at 0.3 to 4 times the measured value."}, "notes": ["Wavevectors q are in the reciprocal axes of the conventional cell.", "The remaining notes are on the crystal's structure and ground state.", "A real form can lie above another if it is made at high pressure or temperature. DFT can also misrank two forms, as r²SCAN puts rutile above anatase, and hcp Co above bcc.", "r²SCAN puts Cu's and Ag's filled d levels too high, so such a compound's gap is typically 0.6 to 1.1 eV too narrow, and can close."], "caution": "Some of these results are doubtful; see the notes after them.", "structure": {"cell": {"a": 4.385, "c": 7.241}, "sites": [["Ag", "2d", "1/3", "2/3", 0.3764], ["Ba", "1a", 0, 0, 0], ["S", "2d", "1/3", "2/3", 0.7441]], "relaxed_in": "r²SCAN", "starting_structure": "a measured one from the Crystallography Open Database"}, "values": {"conductivity_W_per_m_K": null}, "ground_state": {"method": "r²SCAN", "program": "dft", "energy_above_hull_meV_per_atom": 26, "magnetic_order": "none"}, "notes_on_the_results": {"notes": ["The conductivity isn't settled, since at 300 K the calculated widths of its phonons are on average 12.8% of their frequencies, and we trust this perturbation theory only up to 8%. Without four-phonon scattering, whose calculated rates are unsure once they are so high, the mean width would be 8.0%. The fitted force constants give no imaginary phonon.", "The solution itself came to 0.57 W/(m K), as a mean over directions. That and the figures below may be far off, and count as no values. In our tests, crystals that were too anharmonic mostly came out at 0.4 to 0.9 times their measured conductivities, but CuI at 4 times. The force constants were fitted to the forces in 114 randomly displaced supercells, with Born charges found by perturbation theory with r²SCAN.", "By direction, the solution came to 0.62 W/(m K) in the plane of a and b, and 0.47 along c.", "The heat capacity is 1.65 MJ/(m³ K). In displacements as large as classical thermal motion's, the cubic forces are 28% of the harmonic ones. The strongest bonds set that figure, which says little of a loosely held atom. Over all the modes, most of which carry little heat, the phonons' widths are on average 12.8% of their frequencies, and would be 8.0% without four-phonon scattering. Four-phonon collisions make 33% of the scattering of those that carry the heat.", "Half of the heat is carried by phonons below 36 cm⁻¹, and nine tenths below 115, in a spectrum that reaches 268 and whose widest gap runs from 122 to 157. Half is carried by free paths of over 4.1 nm, in modes that hold 1.3% of the heat capacity. Half is carried by phonons that are faster than 1.6 km/s, and half by those that live longer than 2.5 ps. These medians follow whichever modes still carry the heat, so more scattering can raise them.", "By frequency, in steps of 20 cm⁻¹ from zero, the shares of the heat are 21, 33, 12, 8, 11, 5, 0, 0, 1 and 3%, with 5% above 200. By branch, counted from the lowest at each wavevector, the first 6 carry 14, 24, 25, 1, 3 and 1%, and the other 9 together 32%.", "These are the 8 modes with the largest shares of the heat on this mesh of 2,601 wavevectors, each with its number of equivalent wavevectors, its frequency, speed and lifetime, and their joint share: branch 3 at q = (1/17, 0, 0), ×6, 20 cm⁻¹, 3.7 km/s, 14 ps, 6.4%; branch 3 at q = (0, 0, 1/9), ×2, 20 cm⁻¹, 3.9 km/s, 32 ps, 5.9%; branch 2 at q = (1/17, 0, 0), ×6, 11 cm⁻¹, 2.0 km/s, 25 ps, 3.5%; branch 3 at q = (0, 1/17, 1/9), ×6, 26 cm⁻¹, 3.4 km/s, 7.8 ps, 2.6%; branch 2 at q = (0, 1/17, 1/9), ×6, 15 cm⁻¹, 2.0 km/s, 22 ps, 2.5%; branch 2 at q = (1/17, 0, 1/9), ×6, 15 cm⁻¹, 2.0 km/s, 18 ps, 2.2%; branch 3 at q = (1/17, 0, 1/9), ×6, 26 cm⁻¹, 3.3 km/s, 5.5 ps, 1.8%; branch 3 at q = (1/17, 1/17, 0), ×6, 33 cm⁻¹, 3.1 km/s, 4.7 ps, 1.2%. The modes nearest Γ also stand for the longer waves that the mesh misses, so their shares, and those of the lowest frequencies, depend on the mesh. The four-phonon rates are sampled at random, so the lifetime and share of a mode that is scattered mostly that way can be far off.", "It would be 57% higher without four-phonon scattering, the same with one isotope of each element, and 1% lower by relaxation times, which treat every collision as resisting the flow. Tunnelling between modes gives 26% of it, or 0.15 W/(m K), which is left out of the shares of the heat above. Our own correction for the longest sound waves, which phono3py's mesh samples poorly, gives 9% of the conductivity. In grains of 100 nm, whose walls scatter every phonon, it is 0.51 W/(m K), or 89% as much. Of the heat in those grains, tunnelling aside, half is carried below 42 cm⁻¹ and nine tenths below 176, and the lowest three branches carry 57%. With the bulk crystal's tunnelling, the conductivity within such a grain is 0.57 W/(m K) along a, 0.57 along b and 0.39 along c. Tunnelling isn't calculated again for the mean values without four-phonon scattering, with one isotope of each element and in grains, but is held at 0.15 W/(m K).", "By the fitted force constants, the lowest optical mode at Γ is 52 cm⁻¹, moving the atoms mostly perpendicular to c, with 94% of its kinetic energy on Ag; and the lowest mode of the waves that double the cell, at A, is 25 cm⁻¹, moving the atoms mostly perpendicular to c, with 50% of its kinetic energy on Ag, 35% on Ba and 15% on S. Under 40 cm⁻¹ the fit can be off by tens of cm⁻¹, and can hide a weak instability.", "At 300 K its phonons are strongly damped. Heat then also shifts their frequencies, which is left out, and can change the value by a third or more.", "A separate calculation of its harmonic spectrum, by frozen waves, found no imaginary mode at its own wavevectors.", "The remaining notes are on the crystal's structure and ground state.", "The crystal lies 26 meV per atom above another structure of this formula, one from our own calculations in space group R-3."]}, "run_times": {"this_property": ["Drawing of randomly displaced supercells: 1 s on 4 vCPUs (AMD EPYC).", "r²SCAN single point, 112 runs: from 9 s (20 atoms, 2×2×2 k-mesh) to 37 s (30 atoms, 12 k-points) on 4 vCPUs (AMD EPYC), summing to 38 min.", "r²SCAN single point, 6 runs (30 atoms): from 12 s (16 k-points) to 34 s (3×3×3 k-mesh) on 16 vCPUs (AMD EPYC), summing to 2.1 min.", "r²SCAN DFPT permittivity and Born charges with their ground state (5 atoms, 240 k-points, further k-points of its own for the field's response): 22 s on 16 vCPUs (AMD EPYC).", "phono3py and FourPhonon, phonon Boltzmann transport with three-phonon scattering and randomly sampled four-phonon processes, after a fit of force constants to given forces (5 atoms, 2,601 three-phonon q-points): 2.8 min on 16 vCPUs (Intel Xeon).", "Together these used 3.9 vCPU-hours."]}}